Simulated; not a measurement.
{"formula": "Ba2Ni7F18", "space_group": "P-1", "property": "magnetic ordering temperature, exchange couplings and magnons", "method": {"name": "r²SCAN+U (U = 2.4 eV on Ni) fit to collinear orders' energies, with a classical Monte Carlo", "program": "The DFT code and UppASD 6.0.2", "known_error": "On oxides and fluorides with a U it was mostly too low, and came within a quarter of the measured ordering temperature for 7 of 9 in our first test but only 1 of 11 in a second, where it gave 0.1 to 2 times the measured one, and it was far too high for a ferromagnetic iodide."}, "notes": ["The couplings are from the energies of collinear orders, with the relaxed crystal held. 24 runs were made, in cells of up to 54 atoms. The k-meshes have 18 to 36 points.", "In a ferrimagnet the Curie–Weiss temperature describes only the susceptibility far above the transition, and says little about the transition itself.", "The Curie–Weiss temperature is much rougher than an ordering temperature, and can have the wrong sign where couplings compete.", "A coupling's neighbours are the number of such pairs that an atom of its first site has, on average.", "With the same couplings, quantum spins S would have mean-field and Curie–Weiss temperatures (S + 1)/S times as large as these classical ones.", "With a U the couplings and magnons may still be too strong. Classical spins order too low, which can hide that in the temperature.", "An element's sites are numbered as they come in the structure.", "The remaining notes are on the crystal's structure and ground state.", "In our tests on five chlorides and bromides, the gap in r²SCAN with a U was up to 1.5 eV too narrow. We have tested no fluoride, whose gap may be several eV too narrow.", "r²SCAN+U can choose the wrong magnetic order, or give one to a crystal that really has none."], "values": {"curie_temperature_K": 24, "mean_field_temperature_K": 39, "curie_weiss_temperature_K": -33, "model_keeps_the_order": true, "magnon_bandwidth_meV": 13, "spin_wave_stiffness_meV_Å2": 96, "exchange_stiffness_pJ_per_m": 0.23, "mean_spins_with_what_they_induce_μB": {"Ni1": 2.0, "Ni2": 2.0, "Ni3": 2.0, "Ni4": 2.0}, "chief_couplings": [{"pair": "Ni2–Ni4", "distance_Å": 3.01, "neighbours": 1, "spins": "parallel", "J_meV": 0.94}, {"pair": "Ni2–Ni4", "distance_Å": 3.05, "neighbours": 1, "spins": "parallel", "J_meV": 0.42}, {"pair": "Ni1–Ni3", "distance_Å": 3.03, "neighbours": 2, "spins": "parallel", "J_meV": 0.52}, {"pair": "Ni4–Ni4", "distance_Å": 3.2, "neighbours": 1, "spins": "parallel", "J_meV": -1.54}, {"pair": "Ni2–Ni3", "distance_Å": 3.5, "neighbours": 1, "spins": "opposed", "J_meV": -2.39}, {"pair": "Ni2–Ni3", "distance_Å": 3.54, "neighbours": 1, "spins": "opposed", "J_meV": -1.68}, {"pair": "Ni2–Ni3", "distance_Å": 3.69, "neighbours": 1, "spins": "opposed", "J_meV": -1.9}, {"pair": "Ni3–Ni4", "distance_Å": 3.55, "neighbours": 1, "spins": "opposed", "J_meV": -2.48}, {"pair": "Ni3–Ni4", "distance_Å": 3.63, "neighbours": 1, "spins": "opposed", "J_meV": -0.75}, {"pair": "Ni3–Ni4", "distance_Å": 3.69, "neighbours": 1, "spins": "opposed", "J_meV": -3.04}, {"pair": "Ni1–Ni2", "distance_Å": 3.56, "neighbours": 2, "spins": "opposed", "J_meV": -2.06}, {"pair": "Ni1–Ni4", "distance_Å": 3.62, "neighbours": 2, "spins": "opposed", "J_meV": -1.8}]}, "measured": ["Measured on Ba2Ni7F18 (P1): Curie temperature 36 K."], "structure": {"cell": {"a": 6.922, "b": 7.225, "c": 7.446, "alpha": 94.44, "beta": 93.24, "gamma": 115.76}, "sites": [["Ba", "2i", 0.3132, 0.6928, 0.1339], ["Ni", "1a", 0, 0, 0], ["Ni", "2i", 0.1818, 0.3848, 0.6962], ["Ni", "2i", 0.1903, 0.8769, 0.6823], ["Ni", "2i", 0.3948, 0.2786, 0.3825], ["F", "2i", 0.0807, 0.2833, 0.929], ["F", "2i", 0.0964, 0.1249, 0.2602], ["F", "2i", 0.0986, 0.6055, 0.7796], ["F", "2i", 0.1084, 0.7717, 0.4257], ["F", "2i", 0.283, 0.0077, 0.9436], ["F", "2i", 0.2953, 0.1754, 0.6212], ["F", "2i", 0.318, 0.5128, 0.4727], ["F", "2i", 0.4802, 0.5615, 0.8232], ["F", "2i", 0.4957, 0.9224, 0.6812]], "relaxed_in": "r²SCAN+U (U = 2.4 eV on Ni)", "starting_structure": "a measured one from the Crystallography Open Database"}, "ground_state": {"method": "r²SCAN+U", "program": "dft", "energy_above_hull_meV_per_atom": 0, "magnetic_order": "ferrimagnetic"}, "notes_on_the_results": {"notes": ["They are fitted to E = −Σ J e·e over pairs of unit vectors, so a positive J favours parallel spins. There are 16 couplings, out to 4.9 Å, which take in those of longer bonds. Of the couplings, 4 are too small to tell from none, and taken as none. The fit misses the energies by 0.07 meV per spin, where those energies span 9.2 meV per spin.", "All of one atom's couplings add up to: Ni1 +8.76, Ni2 +9.40, Ni3 +12.8, Ni4 +7.89 meV. In such a sum each counts as positive where it favours this order. In the model, parallel spins lie 9.2 meV per spin above this order, with the structure held.", "In the model this order is stable against every small turn, so no spiral, canting or other order lies lower.", "The magnons are from linear spin-wave theory without anisotropy. Their stiffness is the geometric mean of three principal values that run from 44 to 180 meV Å²."]}, "run_times": {"this_property": ["r²SCAN+U single point, 24 runs (spin-polarised): from 13 s (27 atoms, 36 k-points) to 34 s (54 atoms, 18 k-points) on 16 vCPUs (AMD EPYC), summing to 8.7 min.", "UppASD, classical Heisenberg Monte Carlo temperature scan with the model's ground state and spin waves (7 spins and 23 couplings per cell, supercells of some thousands of spins): 37 s on 16 vCPUs (AMD EPYC).", "Together these used 2.5 vCPU-hours."]}}